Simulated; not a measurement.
{"formula": "PdAu6In", "space_group": "P-6m2", "property": "optical response and colour of a metal", "method": {"name": "r²SCAN", "program": "dft", "known_error": "In our tests on 21 metals, its reflectance near 633 nm missed the measured one by 4 percentage points in the median, but by 19 to 28 in copper, TiN and AuAl₂, and in an earlier test by 38 in VN."}, "notes": ["The spectrum is that of independent particles, without local fields or spin–orbit coupling. The free electrons' damping isn't calculated, but taken as 0.1 eV. The transitions between bands are smeared by 0.1 eV, and their lifetimes, which would smooth peaks and dips, are left out.", "A reflectance is a flat surface's at normal incidence, and the colour is that of its mirror reflection in daylight. They and ε are means over polarisations. The film is free-standing and has that mean ε, and the sunlight is AM1.5G. The sphere is far smaller than the wavelength, and a value for a range is a mean over photon energy.", "r²SCAN puts the filled d bands of Au too high, so any transitions from them begin too low, in a true metal by some tenths of an eV.", "The lowest plasmon is taken as the first energy at which ε₁ rises through zero with an ε₂ under 2, or under 5 if that zero is sharp."], "values": {"unscreened_plasma_energy_of_free_electrons_eV": 6.62, "least_unscreened_plasma_energy_over_polarisations_eV": 6.35, "polarisation_of_plasmon_and_onset": "along c", "lowest_plasmon_eV": null, "interband_onset_eV": null, "reflectance_percent": {"450 nm": 53, "550 nm": 66, "633 nm": 72, "650 nm": 73}, "permittivity_at_633_nm": {"ε1": -14, "ε2": 13}, "interband_ε2": {"0.5 eV": 57, "0.75 eV": 38, "1 eV": 28, "1.25 eV": 31, "1.5 eV": 22, "2 eV": 12, "3 eV": 8.3, "5 eV": 5.5}, "plasmonic_quality_−ε1/ε2_at_633_nm": 1.0, "colour_CIELAB": {"L*": 85, "a*": 0, "b*": 12, "C*": 12}, "sunlight_absorbed_by_an_opaque_piece_percent": 28, "daylight_through_a_10_nm_film_percent": 33, "width_of_hyperbolic_range_eV": 0.0, "absorption_of_a_small_sphere_in_water_um2_per_um3": {"400 to 700 nm": 24, "700 to 1350 nm": 3.4}, "mean_interband_ε2_from_800_to_2500_nm": 34}, "structure": {"cell": {"a": 5.805, "c": 4.811}, "sites": [["Pd", "1a", 0, 0, 0], ["Au", "3j", 0.5009, 0.4991, 0], ["Au", "3k", 0.8353, 0.1647, 0.5], ["In", "1d", "1/3", "2/3", 0.5]], "relaxed_in": "r²SCAN", "starting_structure": "a calculated one from the Alexandria database"}, "ground_state": {"method": "r²SCAN", "program": "dft", "energy_above_hull_meV_per_atom": 40, "magnetic_order": "none"}, "notes_on_the_results": {"notes": ["The free electrons' plasma energy is 6.62 eV (6.3 across c and 7.1 along c). The plasmon is given for light polarised along c, where the crystal conducts best. That polarisation's ε₁ first rises through zero at 4.82 eV, but with an ε₂ of 5.0 that is too damped to count as a plasmon. With such a loss a zero counts only if its width is under a fifth of its energy, and this one's width is 3.09 eV. That polarisation has no plasmon up to 24 eV.", "For light polarised along c, the ε₂ of the transitions between bands is already over 1 at 0.3 eV, the lowest energy that is looked at, so no onset is given.", "At 633 nm, depending on the polarisation, it reflects 73% across c and 71% along c, a contrast of 2 points.", "The absorption of a small sphere of it in water has no strong, clear peak between 0.5 and 5 eV, but rises to 71 μm² per μm³ by 5 eV. The sphere's plasmon needs ε₁ near −3.5 and a small ε₂.", "From 7.80 eV to 8 eV, the highest that is looked at, ε₁ is negative for one polarisation and positive for another, and that is the widest of several such stretches. But to count as hyperbolic it has to be larger in size than ε₂ in both, and no such range is 0.05 eV wide. Within that stretch it comes nearest at 7.99 eV, where ε is −0.19 + 3.7i across c and 0.04 + 3.4i along c.", "The remaining notes are on the crystal's structure and ground state.", "Another structure of this formula, one from Alexandria in space group Amm2, lies 19 meV per atom below the crystal."]}, "run_times": {"this_property": ["r²SCAN single point with independent-particle optics (8 atoms, 576 k-points, 121 bands, k·p interpolation between the k-points): 2.1 min on 4 vCPUs (Intel Xeon)."]}}